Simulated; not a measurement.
{"formula": "Li5Ni3Sn2O10", "space_group": "P-1", "property": "magnetic ordering temperature, exchange couplings and magnons", "method": {"name": "r²SCAN+U (U = 2.4 eV on Ni) fit to collinear orders' energies, with a classical Monte Carlo", "program": "The DFT code and UppASD 6.0.2", "known_error": "On oxides and fluorides with a U it was mostly too low, and came within a quarter of the measured ordering temperature for 7 of 9 in our first test but only 1 of 11 in a second, where it gave 0.1 to 2 times the measured one, and it was far too high for a ferromagnetic iodide."}, "notes": ["These values belong to the calculated collinear order, which may well not be the real one, and another order would have others.", "The couplings are from the energies of collinear orders, with the relaxed crystal held. 27 runs were made, in cells of up to 40 atoms. The k-meshes have 60 to 120 points.", "The model leaves out anisotropy, which can hold a collinear order against a small gain.", "The Curie–Weiss temperature is much rougher than an ordering temperature, and can have the wrong sign where couplings compete.", "A coupling's neighbours are the number of such pairs that an atom of its first site has, on average.", "With a U the couplings and magnons may still be too strong. Classical spins order too low, which can hide that in the temperature.", "An element's sites are numbered as they come in the structure.", "The values leave out spin–orbit coupling.", "The remaining notes are on the crystal's structure and ground state.", "In our tests on oxides of divalent Mn or Ni, the gap in r²SCAN with a U was mostly too narrow, by up to 1.8 eV.", "r²SCAN+U can choose the wrong magnetic order, or give one to a crystal that really has none."], "caution": "Some of these results are doubtful; see the notes after them.", "values": {"curie_temperature_K": null, "mean_field_temperature_K": null, "curie_weiss_temperature_K": 170, "model_keeps_the_order": false, "magnon_bandwidth_meV": null, "mean_spins_with_what_they_induce_μB": {"Ni1": 1.4, "Ni2": 1.8}, "chief_couplings": [{"pair": "Ni1–Ni2", "distance_Å": 2.98, "neighbours": 2, "J_meV": 1.3}, {"pair": "Ni1–Ni2", "distance_Å": 4.14, "neighbours": 2, "J_meV": 37.3}, {"pair": "Ni1–Ni2", "distance_Å": 5.21, "neighbours": 2, "J_meV": 0.6}, {"pair": "Ni2–Ni2", "distance_Å": 2.99, "neighbours": 1, "J_meV": 2.2}, {"pair": "Ni2–Ni2", "distance_Å": 2.99, "neighbours": 1, "J_meV": -0.8}, {"pair": "Ni2–Ni2", "distance_Å": 5.15, "neighbours": 2, "J_meV": -0.5}, {"pair": "Ni2–Ni2", "distance_Å": 5.96, "neighbours": 1, "J_meV": -7.5}, {"pair": "Ni2–Ni2", "distance_Å": 6.56, "neighbours": 2, "J_meV": 1.3}, {"pair": "Ni2–Ni2", "distance_Å": 6.73, "neighbours": 1, "J_meV": 1.1}, {"pair": "Ni1–Ni1", "distance_Å": 6.56, "neighbours": 2, "J_meV": -1.7}]}, "structure": {"cell": {"a": 5.149, "b": 5.156, "c": 7.907, "alpha": 108.06, "beta": 101.22, "gamma": 100.85}, "sites": [["Li", "1a", 0, 0, 0], ["Li", "2i", 0.0812, 0.2046, 0.703], ["Li", "2i", 0.2723, 0.5827, 0.0972], ["Ni", "1f", 0.5, 0, 0.5], ["Ni", "2i", 0.2005, 0.3968, 0.4001], ["Sn", "2i", 0.3949, 0.7921, 0.8011], ["O", "2i", 0.0428, 0.6039, 0.8377], ["O", "2i", 0.1713, 0.801, 0.5523], ["O", "2i", 0.2795, 0.0147, 0.2768], ["O", "2i", 0.3576, 0.1866, 0.955], ["O", "2i", 0.4471, 0.4088, 0.6451]], "relaxed_in": "r²SCAN+U (U = 2.4 eV on Ni)", "starting_structure": "a calculated one from the Alexandria database"}, "ground_state": {"method": "r²SCAN+U", "program": "dft", "energy_above_hull_meV_per_atom": 20, "magnetic_order": "ferromagnetic", "kind_of_order_is_decided_in_this_method": false}, "notes_on_the_results": {"notes": ["They are fitted to E = −Σ J e·e over pairs of unit vectors, so a positive J favours parallel spins. There are 16 couplings, out to 6.7 Å, which take in those of longer bonds. Of the couplings, 6 are too small to tell from none, and taken as none. The fit has no separate term for 3 bonds within that reach, the shortest at 5.97 Å, so their couplings are either missing or taken in by others. The fit misses the energies by 0.44 meV per spin, where those energies span 54 meV per spin.", "All of one atom's couplings add up to: Ni1 +75.2, Ni2 +35.9 meV.", "Cooled in UppASD, the model ends in a spiral or canted state, 3.9 meV per spin below this order. That gain is 13.8% of the cooled state's energy. In that state the Ni2–Ni2 pairs at 5.96 Å that are parallel in this order have a mean cosine of −1.00, and the Ni2–Ni2 pairs at 6.56 Å that are parallel in this order have a mean cosine of +0.05.", "In a classical Monte Carlo (UppASD) the cooled state orders at 40 K, against 227 K in mean field. Since that state isn't the collinear order that was calculated, neither of its temperatures is given as a value. In one direction its order has next to no stiffness, since its layers or chains are hardly coupled or since couplings cancel, and a lone layer or chain of such spins never quite orders. So the Monte Carlo's figure is only an estimate: the temperature at which the order spreads across the finite sample that was simulated, or across one of its layers. Whether and where the real crystal orders would depend on its anisotropy and on quantum fluctuations, which are left out.", "With the same couplings, quantum spins that all had one S would have mean-field and Curie–Weiss temperatures (S + 1)/S times as large as these classical ones. But the model's moments differ in size, and if the real spins do too, no such factor holds.", "The remaining notes are on the crystal's structure and ground state.", "The magnetic order is undecided, since the lowest states are too close to rank with confidence.", "The gap depends on the order: in r²SCAN+U and on the same k-points, another state, with opposed spins and no net moment, has a gap that is 0.10 eV wider."]}, "run_times": {"this_property": ["r²SCAN+U single point, 27 runs (spin-polarised): from 17 s (40 atoms, 72 k-points) to 79 s (40 atoms, 60 k-points) on 16 vCPUs, summing to 20 min.", "UppASD, classical Heisenberg Monte Carlo temperature scan with the model's ground state (3 spins and 15 couplings per cell, supercells of some thousands of spins): 45 s on 16 vCPUs (AMD EPYC).", "Together these used 5.6 vCPU-hours."]}}